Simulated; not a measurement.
{"series": "Permittivity and gap: perovskite SrMO₃ with 2 N for O and 1 O vacancy in 8 formula units, in the lowest arrangement found, stress-free", "what_changes": "M", "about": "These values are gathered from the members' own records, and the series may have further members that aren't given here. A pair of members is compared in the methods that have both. The methods disagree on it if two put it in opposite orders, each by more than any stated margin, and it's otherwise too close to tell if one is within that margin. Signs are counted likewise. A percentage is null where the mean size is within the margin. Agreement between methods doesn't show that they're right.", "quantities": [{"quantity": "1000 over the mean static permittivity", "methods_and_checks": [{"for": ["Hf", "Zr"], "about": "DFT in VASP at 0 K, in small ordered cells, from structures that the learned potential PET-MAD proposed. Each functional has its own relaxations. A ferroelectric cell's permittivity is that of one frozen domain. So a dopant or strain that makes it more polar can lower it here, and yet raise it at room temperature, by bringing the Curie point nearer. No such permittivity has a check against measurements. Of the checks against measurements that bear on such cells, r²SCAN+rVV10 passed 2 and missed 1, as the members' records say. It missed the check of changes with doping and alloying. A doped cell is one arrangement in one shape of cell, either of which can decide the sign of a change."}, {"for": ["Ti"], "about": "DFT in VASP at 0 K, in small ordered cells, from structures that the learned potential PET-MAD proposed. Each functional has its own relaxations. A ferroelectric cell's permittivity is that of one frozen domain. So a dopant or strain that makes it more polar can lower it here, and yet raise it at room temperature, by bringing the Curie point nearer. No such permittivity has a check against measurements. Of the checks against measurements that bear on such cells, r²SCAN+rVV10 passed 2 and missed 3, as the members' records say. It missed the check of changes with doping and alloying. A doped cell is one arrangement in one shape of cell, either of which can decide the sign of a change. Undoped SrTiO₃ is slightly ferroelectric here in r²SCAN+rVV10 and PBEsol, but not in the LDA, so a change that undoes this can raise its permittivity. The real crystal isn't polar even when cold, because of its ions' quantum motion, which is left out here."}], "members": [{"member": "Hf", "note": "By formal charges, its ions' shifts give a polarisation in µC/cm² of 3.5 in r²SCAN+rVV10, 3.7 in PBEsol and 4 in the LDA.", "r²SCAN+rVV10": 37.3, "PBEsol": 33.5, "LDA": 35.4}, {"member": "Ti", "note": "By formal charges, its ions' shifts give a polarisation in µC/cm² of 7.7 in r²SCAN+rVV10, 8.6 in PBEsol and 5.5 in the LDA. Its own record lists a doubt.", "r²SCAN+rVV10": 5.4, "PBEsol": 4.6, "LDA": 6.6}, {"member": "Zr", "note": "By formal charges, its ions' shifts give a polarisation in µC/cm² of 3.9 in r²SCAN+rVV10, 4.2 in PBEsol and 4.5 in the LDA. Its own record lists a doubt.", "r²SCAN+rVV10": 30.4, "PBEsol": 26.9, "LDA": 29.3}], "agreement": {"margin": 0.5, "all methods": {"on_each_member's_sign": {"agree": 3, "disagree": 0}, "on_each_pair's_order": {"agree": 3, "disagree": 0}}, "PBEsol against r²SCAN+rVV10": {"on_each_member's_sign": {"agree": 3, "disagree": 0}, "on_each_pair's_order": {"agree": 3, "disagree": 0}, "mean_difference": -2.7, "mean_absolute_difference_as_percent_of_the_mean_size": 11.1, "mean_absolute_difference_in_changes_between_members_as_percent_of_their_mean_size": 9.4}, "LDA against r²SCAN+rVV10": {"on_each_member's_sign": {"agree": 3, "disagree": 0}, "on_each_pair's_order": {"agree": 3, "disagree": 0}, "mean_difference": -0.6, "mean_absolute_difference_as_percent_of_the_mean_size": 5.7, "mean_absolute_difference_in_changes_between_members_as_percent_of_their_mean_size": 9.7}}}, {"quantity": "the permittivity between fields of ±1 MV/cm along the most polarisable axis", "methods_and_checks": [{"for": ["Hf", "Zr"], "about": "DFT in VASP at 0 K, in small ordered cells, from structures that the learned potential PET-MAD proposed. Each functional has its own relaxations. For such cells it has no check against measurements. A doped cell is one arrangement in one shape of cell, either of which can decide the sign of a change."}, {"for": ["Ti"], "about": "DFT in VASP at 0 K, in small ordered cells, from structures that the learned potential PET-MAD proposed. Each functional has its own relaxations. Of the checks against measurements that bear on such cells, r²SCAN+rVV10 passed none and missed 1, as the members' records say. A doped cell is one arrangement in one shape of cell, either of which can decide the sign of a change."}], "members": [{"member": "Hf", "r²SCAN+rVV10": 27.7, "PBEsol": 30.9, "LDA": 28.6}, {"member": "Ti", "note": "Its own record lists a doubt.", "r²SCAN+rVV10": 140.0, "PBEsol": 158.0, "LDA": 123.0}, {"member": "Zr", "note": "Its own record lists a doubt.", "r²SCAN+rVV10": 33.7, "PBEsol": 38.0, "LDA": 34.0}], "agreement": {"margin": 3.7, "all methods": {"on_each_member's_sign": {"agree": 3, "disagree": 0}, "on_each_pair's_order": {"agree": 3, "disagree": 0}}, "PBEsol against r²SCAN+rVV10": {"on_each_member's_sign": {"agree": 3, "disagree": 0}, "on_each_pair's_order": {"agree": 3, "disagree": 0}, "mean_difference": 8.5, "mean_absolute_difference_as_percent_of_the_mean_size": 12.7, "mean_absolute_difference_in_changes_between_members_as_percent_of_their_mean_size": 13.2}, "LDA against r²SCAN+rVV10": {"on_each_member's_sign": {"agree": 3, "disagree": 0}, "on_each_pair's_order": {"agree": 3, "disagree": 0}, "mean_difference": -5.27, "mean_absolute_difference_as_percent_of_the_mean_size": 9.0, "mean_absolute_difference_in_changes_between_members_as_percent_of_their_mean_size": 15.9}}}, {"quantity": "the gap, in eV", "methods_and_checks": ["DFT in VASP at 0 K, in small ordered cells, from structures that the learned potential PET-MAD proposed. Each functional has its own relaxations, but for the hybrids and any G₀W₀, which are on the r²SCAN+rVV10 structures. Of the checks against measurements that bear on such cells, HSE06 passed 1 and missed none, as the members' records say. A doped cell is one arrangement in one shape of cell, either of which can decide the sign of a change."], "members": [{"member": "Hf", "r²SCAN+rVV10": 2.64, "PBEsol": 2.36, "LDA": 2.4, "HSE06": 3.48, "dielectric-dependent hybrid": 3.94}, {"member": "Ti", "note": "Its own record lists a doubt.", "r²SCAN+rVV10": 1.7, "PBEsol": 1.4, "LDA": 1.31, "HSE06": 2.7, "dielectric-dependent hybrid": 2.68}, {"member": "Zr", "note": "Its own record lists a doubt.", "r²SCAN+rVV10": 2.79, "PBEsol": 2.53, "LDA": 2.53, "HSE06": 3.64, "dielectric-dependent hybrid": 4.03}], "agreement": {"margin": 0.02, "all methods": {"on_each_member's_sign": {"agree": 3, "disagree": 0}, "on_each_pair's_order": {"agree": 3, "disagree": 0}}, "PBEsol against r²SCAN+rVV10": {"on_each_member's_sign": {"agree": 3, "disagree": 0}, "on_each_pair's_order": {"agree": 3, "disagree": 0}, "mean_difference": -0.28, "mean_absolute_difference_as_percent_of_the_mean_size": 11.8, "mean_absolute_difference_in_changes_between_members_as_percent_of_their_mean_size": 3.7}, "LDA against r²SCAN+rVV10": {"on_each_member's_sign": {"agree": 3, "disagree": 0}, "on_each_pair's_order": {"agree": 3, "disagree": 0}, "mean_difference": -0.297, "mean_absolute_difference_as_percent_of_the_mean_size": 12.5, "mean_absolute_difference_in_changes_between_members_as_percent_of_their_mean_size": 13.8}, "HSE06 against r²SCAN+rVV10": {"on_each_member's_sign": {"agree": 3, "disagree": 0}, "on_each_pair's_order": {"agree": 3, "disagree": 0}, "mean_difference": 0.897, "mean_absolute_difference_as_percent_of_the_mean_size": 37.7, "mean_absolute_difference_in_changes_between_members_as_percent_of_their_mean_size": 14.7}, "dielectric-dependent hybrid against r²SCAN+rVV10": {"on_each_member's_sign": {"agree": 3, "disagree": 0}, "on_each_pair's_order": {"agree": 3, "disagree": 0}, "mean_difference": 1.17, "mean_absolute_difference_as_percent_of_the_mean_size": 49.4, "mean_absolute_difference_in_changes_between_members_as_percent_of_their_mean_size": 29.4}}}]}